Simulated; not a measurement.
{"formula": "Zn(NH3)CO3", "space_group": "Pna2_1", "property": "refractive index and optical absorption", "method": {"name": "r²SCAN+rVV10 by independent particles, moved to HSE06's gap, without excitons, local fields, phonons or spin–orbit coupling", "program": "dft", "known_error": "In our tests on 54 crystals with direct gaps over 1.2 eV, it missed the refractive index measured below the gap by 3% on average, while Abbe numbers were about a quarter too high, and absorption near the edge was often only half the measured."}, "notes": ["The remaining notes are on the crystal's structure and ground state.", "The gap in r²SCAN+rVV10 is typically 20 to 30% too narrow, by our tests."], "values": {"refractive_index_at_long_wavelengths": 1.56, "electronic_permittivity": 2.43, "refractive_index_at_589_nm": 1.57, "refractive_index_at_589_nm_by_polarisation": {"along a": 1.61, "along b": 1.58, "along c": 1.52}, "birefringence_at_long_wavelengths": 0.089, "birefringence_at_589_nm": 0.093, "abbe_number": 65, "onset_of_direct_absorption_at_1_per_μm_eV": 6.99, "onset_above_band_gap_eV": 1.19, "onset_of_direct_absorption_at_10_per_μm_eV": 7.75, "direct_absorption_at_589_nm_per_μm": 0, "efficiency_of_an_ideal_solar_cell_0.5_μm_thick_by_direct_absorption_percent": 0.0}, "structure": {"cell": {"a": 9.197, "b": 7.544, "c": 5.256}, "sites": [["Zn", "4a", 0.1426, 0.1825, 0], ["C", "4a", 0.122, 0.8616, 0.2578], ["O", "4a", 0.0148, 0.1065, 0.7241], ["O", "4a", 0.1606, 0.7188, 0.3731], ["O", "4a", 0.218, 0.9687, 0.1745], ["N", "4a", 0.0607, 0.3455, 0.2605], ["H", "4a", 0.0446, 0.6304, 0.7112], ["H", "4a", 0.0612, 0.2818, 0.4321], ["H", "4a", 0.11, 0.4654, 0.2861]], "relaxed_in": "r²SCAN+rVV10", "starting_structure": "a calculated one from the Materials Project"}, "ground_state": {"method": "r²SCAN+rVV10", "program": "dft", "energy_above_hull_meV_per_atom": 3, "magnetic_order": "none"}, "notes_on_the_results": {"notes": ["Every transition is moved up by 1.48 eV, which makes the least direct gap 5.80 eV, as in HSE06. That is also its band gap.", "The transition across r²SCAN+rVV10's least direct gap, at Γ, is forbidden or nearly so: its Kane energy 2|p|²/m is under 0.01 eV. The first transition at that point whose mean Kane energy is 1 eV or more lies 1.25 eV higher.", "Direct absorption that is under 1 per μm, but can still matter in a thick piece, begins at the least direct gap of 5.80 eV.", "Some polarisation reaches 1 per μm at 6.94 eV, and at 7.19 eV all of them do, a spread of 0.25 eV. By axis, it is first reached at 7.05 eV along a, 6.94 eV along b and 7.19 eV along c.", "Up to 13 eV, the mean ε₂, smoothed, has a peak of 4.2 at 9.1 eV.", "The onsets share the error of HSE06's gap. In our tests on crystals other than halides to which it gave 4 to 6 eV, HSE06 missed 14 measured band gaps by 0.4 eV on average, nearly always too narrow, and 28 edges of absorption by as much, either way."]}, "run_times": {"this_property": ["HSE06 single point with band energies (36 atoms, 18 k-points, bands at 6 k-points): 27 s on 16 vCPUs (AMD EPYC).", "r²SCAN+rVV10 single point with independent-particle optics, 2 runs (36 atoms, 54 k-points): 36 s (1 k-point for the optics, 55 empty bands) and 3.1 min (88 empty bands) on 16 vCPUs (AMD EPYC).", "Together these used 66 vCPU-minutes."]}}